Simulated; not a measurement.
{"formula": "Ag2CuPuCl8", "space_group": "P-1", "property": "effective masses", "method": {"name": "r²SCAN+rVV10 without spin–orbit coupling or phonons, as the bare bands' conductivity masses, averaged over each edge's carriers at 300 K", "program": "The DFT code and BoltzTraP2 26.3.1", "known_error": "We have no test on magnets or on bands as narrow as its electrons', whose masses depend strongly on the functional, and whose real carriers often hop as small polarons."}, "notes": ["A carrier's mass is the harmonic mean over directions.", "The distance to the next band is the least at one k-point, among the states within 0.1 eV of the edge.", "The moments are held in their order, which a real crystal may have lost at 300 K. Another order, even of nearly the same energy, can halve or double a heavy mass.", "Values are capped at 50 mₑ. A heavier mass is only rough, and the interpolation's noise can make it far too light.", "In reality an actinide's 5f bands are much changed by spin–orbit coupling and by correlation, which are left out, so the figures for any edge that is made of them are only a rough guide.", "The remaining notes are on the crystal's structure and ground state.", "r²SCAN binds monovalent Cu in halides too weakly against divalent Cu and the metal, by 0.3 to 0.5 eV for each Cu atom in our tests against measurement. So it makes the real CuCl, CuBr and CuI unstable, and halides with less Cu too stable.", "A partly filled 5f shell has several states in r²SCAN, and a calculation can end in one that is up to 0.1 eV per atom above the lowest, with another gap and another ranking of the magnetic orders.", "r²SCAN puts the filled 5f levels of plutonium too high and the empty ones too low, so the real gap may be much wider than r²SCAN's, as it was by 1.5 to 2 eV in our tests of three dioxides.", "r²SCAN+rVV10 can choose the wrong magnetic order, or give one to a crystal that really has none."], "caution": "Some of these results are doubtful; see the notes after them.", "structure": {"cell": {"a": 6.01, "b": 6.264, "c": 7.648, "alpha": 87.6, "beta": 88.49, "gamma": 86.19}, "sites": [["Ag", "2i", 0.5036, 0.5117, 0.225], ["Cu", "1a", 0, 0, 0], ["Pu", "1b", 0, 0, 0.5], ["Cl", "2i", 0.2135, 0.15, 0.7677], ["Cl", "2i", 0.2566, 0.1547, 0.2562], ["Cl", "2i", 0.2295, 0.6907, -0.0013], ["Cl", "2i", 0.2565, 0.6503, 0.502]], "relaxed_in": "r²SCAN+rVV10", "starting_structure": "a calculated one from the Alexandria database"}, "values": {"electron_mass_mₑ": "over 50", "electron_masses_by_direction_mₑ": {"at 14° from [10−1]": "over 50", "at 8° from [101]": "over 50", "at 10° from the normal to the ac plane": "over 50"}, "electron_density_of_states_mass_mₑ": 19, "effective_density_of_conduction_states_at_300_K_per_cm3": 2.1e+21, "distance_to_the_next_conduction_band_of_its_spin_eV": 0.13, "hole_mass_mₑ": 2.0, "hole_masses_by_direction_mₑ": {"at 2° from [1−10]": 0.91, "at 14° from the normal to the ab plane": 3.3, "at 14° from [110]": 7.7}, "hole_density_of_states_mass_mₑ": 2.4, "effective_density_of_valence_states_at_300_K_per_cm3": 9.4e+19, "distance_to_the_next_valence_band_of_its_spin_eV": 0.13}, "ground_state": {"method": "r²SCAN+rVV10", "program": "dft", "energy_above_hull_meV_per_atom": 35, "magnetic_order": "antiferromagnetic"}, "notes_on_the_results": {"notes": ["Electrons: 120 mₑ at 14° from [10−1], 420 at 8° from [101] and 950 at 10° from the normal to the ac plane, with a harmonic mean of 250. Their density-of-states mass, with all bands and valleys, is 18.9 mₑ. At the edge's own wavevector, the next band of its spin lies 0.21 eV higher. Among the states within 0.1 eV of the edge, that vertical distance falls to about 0.13 eV.", "The gap of these bands, 0.39 eV, is well under HSE06's, 1.37, so their edges may be other states than the real ones, or have other shapes.", "The real crystal may be a metal, without these band edges.", "The magnetic cell is twice as large as the crystal's primitive cell. That folds the bands, so the next band can be the same one, brought from another wavevector.", "The remaining notes are on the crystal's structure and ground state.", "The crystal's relaxation moved far from the starting structure.", "The ground state's moments on plutonium are the spins alone, without the orbital moments that spin–orbit coupling brings. The real moments on plutonium, and their order, may be quite different, or they may vanish."]}, "run_times": {"this_property": ["r²SCAN+rVV10 single point with band energies, 9 runs (24 atoms, 72 k-points, spin-polarised): from 4.2 min (bands at 50 k-points) to 17 min (bands at 264 k-points) on 16 vCPUs (Intel Xeon), summing to 66 min.", "BoltzTraP2, band interpolation and Boltzmann transport (24 atoms, 18 bands, 722 irreducible k-points): 31 s on 4 vCPUs (Intel Xeon).", "Together these used 18 vCPU-hours."]}}